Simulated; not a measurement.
{"formula": "ThGe2", "space_group": "Cmmm", "property": "plasma frequency and Fermi velocity", "method": {"name": "r²SCAN", "program": "The DFT code and BoltzTraP2 26.3.1", "known_error": "In our tests on 28 metals, its plasma frequencies missed the measured ones by 13% in the median and were mostly too high, most of all in the magnets Fe and FeSn, at 1.7 and 2.6 times the measured."}, "notes": ["BoltzTraP2 interpolated the bands from 1734 irreducible k-points. The sums over the Fermi surface are at 300 K, without spin–orbit coupling. The plasma frequency is Drude's, unscreened. All electrons are taken to have one mean free path λ, which isn't calculated. Correlations that make electrons heavier are left out."], "caution": "The crystal's structure or ground state is in some doubt; see the notes after the results.", "structure": {"cell": {"a": 4.013, "b": 16.927, "c": 4.153}, "sites": [["Th", "4i", 0, 0.3633, 0], ["Ge", "2a", 0, 0, 0], ["Ge", "2c", 0.5, 0, 0.5], ["Ge", "4j", 0, 0.2037, 0.5]], "relaxed_in": "r²SCAN", "starting_structure": "a calculated one from the Materials Project"}, "values": {"plasma_frequency_eV": 3.35, "rms_fermi_velocity_1e5_m_per_s": 5.69, "resistivity_times_mean_free_path_1e-16_ohm_m2": 28.4, "lowest_plasma_frequency_eV": 1.91, "highest_plasma_frequency_eV": 4.05, "resistivity_times_mean_free_path_along_best_axis_1e-16_ohm_m2": 20.6, "resistivity_times_mean_free_path_along_worst_axis_1e-16_ohm_m2": 60.2}, "ground_state": {"method": "r²SCAN", "program": "dft", "energy_above_hull_meV_per_atom": 0, "magnetic_order": "none"}, "notes_on_the_results": {"notes": ["The plasma frequency is 4.05 eV along a, 3.69 along c and 1.91 along b, with a root mean square of 3.35. On their own k-mesh, these sums have 0.31 states per eV and atom at the Fermi level.", "The resistivity times λ is 20.6 × 10⁻¹⁶ Ω m² along a, 24.7 along c and 60.2 along b, with a harmonic mean of 28.4.", "The remaining notes are on the crystal's structure and ground state.", "Learned potentials relaxed some other structures of this formula and put them higher, and DFT didn't calculate them, so one may still be lower."]}, "run_times": {"this_property": ["r²SCAN single point with band energies (6 atoms, 320 k-points, bands at 112 k-points): 12 s on 4 vCPUs (AMD EPYC).", "r²SCAN single point with band energies, 6 runs (6 atoms, 320 k-points): from 7 s (bands at 265 k-points) to 24 s (bands at 1,734 k-points) on 16 vCPUs (AMD EPYC), summing to 79 s.", "BoltzTraP2, band interpolation and Boltzmann transport, 4 runs (6 atoms, 4 bands): from 5 s (112 irreducible k-points) to 20 s (1,734 irreducible k-points) on 4 vCPUs (AMD EPYC), summing to 37 s.", "Together these used 24 vCPU-minutes."]}}